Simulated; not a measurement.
{"formula": "Y2Co14Ga3", "space_group": "R3m", "property": "magnetic ground state among collinear orders", "method": {"name": "r²SCAN", "program": "dft", "known_error": "On metals of V to Ni other than oxides and halides in our tests, it told rightly whether a magnet has a net moment or is an antiferromagnet in 82 of 96, made strong magnets' net moments 14% too large on average, and gave moments to 13 of 22 that have no magnetic order. Its competing phases and elements may have used any of our builds. Put on one zero, their energies agreed within 0.13 meV per atom in nine of ten, but about one magnetic run in fifty ended in another state."}, "notes": ["The moments are spins alone, and a site's is that within a sphere whose radius is about 0.4 of its atom's shortest bond.", "A label such as Y1 counts that element's sites, in the structure's order.", "Moments that are too large can reverse the polarisation's sign, as they do in iron.", "r²SCAN puts the magnetic metals Cr, Fe and Co too low in energy beside many of their compounds, so one that has been made can seem unstable, most of all where that element is among its competing phases.", "In our tests r²SCAN made most magnetic metals' net moments too large, a few by over half. A weak moment can be several times too large, and even a large one may not be real."], "caution": "Some of these results are doubtful; see the notes after them.", "values": {"magnetic_order": "ferromagnetic", "kind_of_order_is_decided_in_this_method": true, "net_moment_μB_per_formula_unit": 22.66, "magnetisation_T": 1.06, "site_moments_μB": {"Y1": -0.22, "Y2": -0.2, "Co1": 1.93, "Co2": 1.92, "Co3": 1.77, "Co4": 1.74, "Co5": 1.85, "Ga": -0.05}, "spin_polarisation_at_fermi_level_percent": -38, "list_of_orders": [{"order": "parallel spins", "energy_meV_per_magnetic_atom": 0}, {"order": "spins opposed in all of the Co1–Co2 pairs at 2.31 Å, none of the Co3–Co5 pairs at 2.38 Å, none at 2.41 Å and none of the Co1–Co4 pairs at 2.53 Å", "energy_meV_per_magnetic_atom": 42}, {"order": "spins opposed in all of the Co1–Co2 pairs at 2.31 Å, none of the Co3–Co5 pairs at 2.38 Å, none at 2.41 Å and all of the Co1–Co4 pairs at 2.53 Å", "energy_meV_per_magnetic_atom": 43}]}, "structure": {"cell": {"a": 8.403, "c": 12.24}, "sites": [["Y", "3a", 0, 0, 0], ["Y", "3a", 0, 0, 0.3238], ["Co", "3a", 0, 0, 0.5632], ["Co", "3a", 0, 0, 0.7523], ["Co", "9b", 0.1647, 0.8353, 0.4921], ["Co", "9b", 0.173, 0.827, 0.1491], ["Co", "18c", 0.048, 0.3787, 0.3263], ["Ga", "9b", 0.1692, 0.8308, 0.84]], "relaxed_in": "r²SCAN", "starting_structure": "a guess, made by putting other elements into another crystal's structure, and relaxing or resizing it with learned potentials"}, "ground_state": {"method": "r²SCAN", "program": "dft", "energy_above_hull_meV_per_atom": 40}, "notes_on_the_results": {"notes": ["By their coarse meshes of k-points, the list's energies can be several meV off.", "The polarisation is averaged over about 0.1 eV, and is negative since it favours the minority spin.", "This is the lowest state found from 29 collinear starts. The list's distances and energies, per Co, are from rougher runs with fewer k-points, on the structure relaxed from parallel spins. The list leaves out further states, from +49 up."]}}